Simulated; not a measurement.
{"formula": "C11H18O4", "space_group": "P2_1", "property": "electric field gradients and quadrupole couplings", "method": {"name": "r²SCAN+rVV10", "program": "dft", "known_error": "In our tests on 74 crystals, 83 quadrupole couplings of various elements lay typically 10% from the measured ones, and within 25% four times in five, though small ones can be far off."}, "notes": ["The gradients are for atoms at rest. Vzz is the tensor's principal value of largest size. A coupling is the size of eQVzz/h, for the isotope's tabulated quadrupole moment Q (Stone, IAEA, INDC(NDS)-0833, 2021). A site's number counts its element's sites in the structure's order.", "Our tests had no ²H. Where water or a CH₃, NH₃ or NH₄ group turns, a measured coupling is an average, and can be far smaller.", "The remaining notes are on the crystal's structure and ground state.", "In a crystal of molecules, the gap in r²SCAN+rVV10 was typically 35 to 45% narrower than by G₀W₀ in our tests."], "caution": "Some of these results are doubtful; see the notes after them.", "structure": {"cell": {"a": 6.287, "b": 9.233, "c": 9.171, "beta": 90.21}, "sites": [["C", "2a", 0.0373, 0, 0.3904], ["C", "2a", 0.047, 0.1122, 0.1413], ["C", "2a", 0.0846, 0.9761, 0.2324], ["C", "2a", 0.0746, 0.408, 0.5292], ["C", "2a", 0.0809, 0.0816, 0.979], ["C", "2a", 0.3136, 0.9183, 0.2064], ["C", "2a", 0.2985, 0.0145, 0.9482], ["C", "2a", 0.3371, 0.7869, 0.3019], ["C", "2a", 0.3437, 0.8833, 0.0449], ["C", "2a", 0.3203, 0.9772, 0.7874], ["C", "2a", 0.4532, 0.6994, 0.5295], ["H", "2a", 0.0248, 0.3931, 0.8092], ["H", "2a", 0.1009, 0.0984, 0.4388], ["H", "2a", 0.0722, 0.1851, 0.9204], ["H", "2a", 0.1202, 0.6445, 0.8439], ["H", "2a", 0.1081, 0.428, 0.4151], ["H", "2a", 0.1675, 0.5508, 0.143], ["H", "2a", 0.1402, 0.3137, 0.1443], ["H", "2a", 0.1389, 0.3097, 0.5769], ["H", "2a", 0.2095, 0.8914, 0.7564], ["H", "2a", 0.2376, 0.794, 0.0151], ["H", "2a", 0.2844, 0.0713, 0.719], ["H", "2a", 0.2951, 0.6897, 0.5767], ["H", "2a", 0.4283, 1.0001, 0.2421], ["H", "2a", 0.4154, 0.0983, 0.9765], ["H", "2a", 0.4309, 0.2328, 0.389], ["H", "2a", 0.4812, 0.941, 0.7621], ["H", "2a", 0.5064, 0.8461, 0.0249], ["H", "2a", 0.5034, 0.0963, 0.5196], ["O", "2a", 0.0905, 0.4919, 0.0718], ["O", "2a", 0.1859, 0.2231, 0.1901], ["O", "2a", 0.2525, 0.6703, 0.2784], ["O", "2a", 0.4506, 0.8132, 0.4213]], "relaxed_in": "r²SCAN+rVV10", "starting_structure": "a measured one from the Crystallography Open Database"}, "values": {"sites": {"C1": {"Vzz_1e21_V_per_m2": 2.82, "asymmetry": 0.62}, "C2": {"Vzz_1e21_V_per_m2": 3.16, "asymmetry": 0.03}, "C3": {"Vzz_1e21_V_per_m2": 0.87, "asymmetry": 0.65}, "C4": {"Vzz_1e21_V_per_m2": 2.85, "asymmetry": 0.41}, "C5": {"Vzz_1e21_V_per_m2": 3.8, "asymmetry": 0.03}, "C6": {"Vzz_1e21_V_per_m2": -0.92, "asymmetry": 0.78}, "C7": {"Vzz_1e21_V_per_m2": -0.5, "asymmetry": 0.17}, "C8": {"Vzz_1e21_V_per_m2": 3.79, "asymmetry": 0.97}, "C9": {"Vzz_1e21_V_per_m2": 0.73, "asymmetry": 0.66}, "C10": {"Vzz_1e21_V_per_m2": 0.5, "asymmetry": 0.66}, "C11": {"Vzz_1e21_V_per_m2": 5.21, "asymmetry": 0.09}, "H1": {"Vzz_1e21_V_per_m2": 2.66, "asymmetry": 0.01, "isotope": "2H", "quadrupole_coupling_size_MHz": 0.184, "highest_NQR_line_MHz": 0.139}, "H2": {"Vzz_1e21_V_per_m2": 2.87, "asymmetry": 0.04, "isotope": "2H", "quadrupole_coupling_size_MHz": 0.198, "highest_NQR_line_MHz": 0.151}, "H3": {"Vzz_1e21_V_per_m2": 2.6, "asymmetry": 0.05, "isotope": "2H", "quadrupole_coupling_size_MHz": 0.18, "highest_NQR_line_MHz": 0.137}, "H4": {"Vzz_1e21_V_per_m2": 2.56, "asymmetry": 0.03, "isotope": "2H", "quadrupole_coupling_size_MHz": 0.177, "highest_NQR_line_MHz": 0.134}, "H5": {"Vzz_1e21_V_per_m2": 2.92, "asymmetry": 0.05, "isotope": "2H", "quadrupole_coupling_size_MHz": 0.202, "highest_NQR_line_MHz": 0.154}, "H6": {"Vzz_1e21_V_per_m2": 3.51, "asymmetry": 0.17, "isotope": "2H", "quadrupole_coupling_size_MHz": 0.242, "highest_NQR_line_MHz": 0.192}, "H7": {"Vzz_1e21_V_per_m2": 3.48, "asymmetry": 0.17, "isotope": "2H", "quadrupole_coupling_size_MHz": 0.24, "highest_NQR_line_MHz": 0.191}, "H8": {"Vzz_1e21_V_per_m2": 2.92, "asymmetry": 0.06, "isotope": "2H", "quadrupole_coupling_size_MHz": 0.202, "highest_NQR_line_MHz": 0.155}, "H9": {"Vzz_1e21_V_per_m2": 2.81, "asymmetry": 0.02, "isotope": "2H", "quadrupole_coupling_size_MHz": 0.194, "highest_NQR_line_MHz": 0.147}, "H10": {"Vzz_1e21_V_per_m2": 2.75, "asymmetry": 0.03, "isotope": "2H", "quadrupole_coupling_size_MHz": 0.19, "highest_NQR_line_MHz": 0.144}, "H11": {"Vzz_1e21_V_per_m2": 2.81, "asymmetry": 0.03, "isotope": "2H", "quadrupole_coupling_size_MHz": 0.194, "highest_NQR_line_MHz": 0.147}, "H12": {"Vzz_1e21_V_per_m2": 2.75, "asymmetry": 0.1, "isotope": "2H", "quadrupole_coupling_size_MHz": 0.19, "highest_NQR_line_MHz": 0.147}, "H13": {"Vzz_1e21_V_per_m2": 2.7, "asymmetry": 0.02, "isotope": "2H", "quadrupole_coupling_size_MHz": 0.187, "highest_NQR_line_MHz": 0.141}, "H14": {"Vzz_1e21_V_per_m2": 2.67, "asymmetry": 0.02, "isotope": "2H", "quadrupole_coupling_size_MHz": 0.184, "highest_NQR_line_MHz": 0.139}, "H15": {"Vzz_1e21_V_per_m2": 2.68, "asymmetry": 0.09, "isotope": "2H", "quadrupole_coupling_size_MHz": 0.185, "highest_NQR_line_MHz": 0.143}, "H16": {"Vzz_1e21_V_per_m2": 2.82, "asymmetry": 0.03, "isotope": "2H", "quadrupole_coupling_size_MHz": 0.195, "highest_NQR_line_MHz": 0.148}, "H17": {"Vzz_1e21_V_per_m2": 2.71, "asymmetry": 0.03, "isotope": "2H", "quadrupole_coupling_size_MHz": 0.187, "highest_NQR_line_MHz": 0.142}, "H18": {"Vzz_1e21_V_per_m2": 2.74, "asymmetry": 0.09, "isotope": "2H", "quadrupole_coupling_size_MHz": 0.189, "highest_NQR_line_MHz": 0.146}, "O1": {"Vzz_1e21_V_per_m2": -16.1, "asymmetry": 0.91, "Vzz_axis": "at 88° to the line to its nearest atom, an H", "isotope": "17O", "quadrupole_coupling_size_MHz": 9.95, "highest_NQR_line_MHz": 2.67}, "O2": {"Vzz_1e21_V_per_m2": -16.5, "asymmetry": 0.94, "Vzz_axis": "at 90° to the line to its nearest atom, an H", "isotope": "17O", "quadrupole_coupling_size_MHz": 10.2, "highest_NQR_line_MHz": 2.73}, "O3": {"Vzz_1e21_V_per_m2": -14.4, "asymmetry": 0.17, "Vzz_axis": "at 88° to its shortest bond (to C)", "isotope": "17O", "quadrupole_coupling_size_MHz": 8.89, "highest_NQR_line_MHz": 2.65}, "O4": {"Vzz_1e21_V_per_m2": 15.1, "asymmetry": 0.29, "Vzz_axis": "at 34° to its shortest bond (to C)", "isotope": "17O", "quadrupole_coupling_size_MHz": 9.38, "highest_NQR_line_MHz": 2.77}}}, "ground_state": {"method": "r²SCAN+rVV10", "program": "dft", "energy_above_hull_meV_per_atom": 156, "magnetic_order": "none"}, "notes_on_the_results": {"notes": ["By Löwdin's projections, O1's p orbital along the axis of Vzz holds 1.92 electrons, and the two across it 1.50 each on average; O2's p orbital along the axis of Vzz holds 1.92 electrons, and the two across it 1.50 each on average; O4's p orbital along the axis of Vzz holds 1.27 electrons, and the two across it 1.70 each on average. These counts move charge from anions to cations, so they compare only between sites with like neighbours, and to about 0.03 electron. In our tests such counts followed large changes of a gradient, but not always those of about 10%.", "Where the asymmetry is near 1, Vzz's sign and axis say little.", "The remaining notes are on the crystal's structure and ground state.", "Its volume ends 11% smaller and its cell's a ends 8% shorter than in the measured structure from which it began. The calculation leaves out thermal and zero-point expansion."]}, "run_times": {"this_property": ["r²SCAN+rVV10 single point with electric field gradients (66 atoms, 72 k-points): 23 s on 16 vCPUs (AMD EPYC).", "r²SCAN+rVV10 single point (66 atoms, 72 k-points): 35 s on 16 vCPUs (Intel Xeon).", "Together these used 15 vCPU-minutes."]}}